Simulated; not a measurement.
{"formula": "AcPuN2I", "space_group": "P2_1/m", "property": "band gap", "method": {"name": "HSE06, without phonons or spin–orbit coupling", "program": "dft", "known_error": "We have no test on such magnets, and in our tests on four magnetic dioxides of actinides HSE06 missed the measured gap by 0.3 eV on average."}, "notes": ["Whether the gap is direct is judged in the zone of the magnetic cell, which is 4 times as large as the crystal's primitive cell and folds its bands.", "Spin–orbit coupling, which is left out, splits a partly filled f shell, and may change this gap markedly.", "The remaining notes are on the crystal's structure and ground state.", "A partly filled 5f shell has several states in r²SCAN, and a calculation can end in one that is up to 0.1 eV per atom above the lowest, with another gap and another ranking of the magnetic orders.", "r²SCAN puts the filled 5f levels of plutonium too high and the empty ones too low, so the real gap may be much wider than r²SCAN's, as it was by 1.5 to 2 eV in our tests of three dioxides.", "r²SCAN+rVV10 can choose the wrong magnetic order, or give one to a crystal that really has none."], "caution": "The crystal's structure or ground state is in some doubt; see the notes after the results.", "structure": {"cell": {"a": 7.577, "b": 4.256, "c": 8.142, "beta": 106.81}, "sites": [["Ac", "2e", 0.1695, 0.25, 0.4221], ["Pu", "2e", 0.1333, 0.25, 0.9127], ["N", "2e", 0.9762, 0.25, 0.1008], ["N", "2e", 0.9974, 0.25, 0.6431], ["I", "2e", 0.5416, 0.25, 0.2364]], "relaxed_in": "r²SCAN+rVV10", "starting_structure": "a calculated one from the Alexandria database"}, "values": {"band_gap_eV": 1.87, "gap_type": "direct", "least_direct_gap_eV": 1.87, "band_gap_with_spin_orbit_eV": null}, "ground_state": {"method": "r²SCAN+rVV10", "program": "dft", "energy_above_hull_meV_per_atom": 1, "band_gap_eV": 0.65, "band_gap_with_spin_orbit_eV": 0.67, "magnetic_order": "antiferromagnetic"}, "notes_on_the_results": {"notes": ["HSE06 with spin–orbit coupling isn't set up here for magnets. The change that the coupling makes in r²SCAN+rVV10 would leave a gap of 1.88 eV, but what it does to this partly filled shell there needn't hold in HSE06.", "The remaining notes are on the crystal's structure and ground state.", "The ground state's moments on plutonium are the spins alone, without the orbital moments that spin–orbit coupling brings. The real moments on plutonium, and their order, may be quite different, or they may vanish.", "In its magnetic order, a distortion strains the crystal by up to 0.5% and shifts atoms by up to 0.03 Å, which is averaged out in the structure that is given.", "The ground state's band edges weren't searched for again with spin–orbit coupling, so its gap with that may be too wide."]}, "run_times": {"this_property": ["HSE06 single point with band energies (40 atoms, 6 k-points, bands at 3 k-points, spin-polarised): 2.0 h on 32 vCPUs (Intel Xeon).", "PBEsol+U single point (40 atoms, 4 k-points, spin-polarised): 17 min on 16 vCPUs (Intel Xeon).", "PBEsol+U search for the lowest filling of the orbitals, with its SCF unconverged (40 atoms, 4 k-points, spin-polarised, light settings): 9.5 min on 4 vCPUs (Intel Xeon).", "HSE06 single point, with its SCF unconverged, 2 runs (40 atoms, 6 k-points, spin-polarised): 10 to 12 min each on 32 vCPUs (Intel Xeon).", "Together these used 80 vCPU-hours."]}}